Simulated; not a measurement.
{"formula": "As4Se2S3", "space_group": "C2/c", "property": "Raman spectrum", "method": {"name": "harmonic modes at Γ, from force constants by displacements in r²SCAN+rVV10, and Born charges and Raman tensors by perturbation theory in r²SCAN, with Placzek's formula for a powder's areas at 532 nm and 300 K, off resonance", "program": "The DFT code, with our own scripts for the modes, their symmetries and their areas", "known_error": "In our tests on 40 insulators, half of 110 measured Raman lines were met within 1.4%, and nine in ten within 7%; the line of largest area was the one that is measured strongest in 8 of 10 crystals (whose spectra we took from memory), and no efficiency was set against a measured one."}, "notes": ["Strongest means of largest area. Widths aren't calculated, and a narrow line may stand taller.", "Only a few kinds of bond are examined in naming a mode's motion, so it may also stretch others.", "Wavevectors q are in the reciprocal axes of the conventional cell."], "caution": "Some of these results are doubtful; see the notes after them.", "values": {"lines_allowed_by_symmetry": 27, "strongest_line_cm-1": 227, "strongest_line_percent_of_area": 20, "strongest_line_efficiency_1e-9_per_cm_per_sr": 19000, "total_efficiency_1e-9_per_cm_per_sr": 94000, "lines": [{"frequency_cm-1": 37, "symmetry": "Bg", "area_percent_of_strongest": null, "kinetic_energy_and_motion": "Se 52%, As 33%, S 15%"}, {"frequency_cm-1": 48, "symmetry": "Bg", "area_percent_of_strongest": null, "kinetic_energy_and_motion": "As 40%, Se 32%, S 27%"}, {"frequency_cm-1": 54, "symmetry": "Ag", "area_percent_of_strongest": 70, "kinetic_energy_and_motion": "Se 83%, As 16%"}, {"frequency_cm-1": 58, "symmetry": "Ag", "area_percent_of_strongest": 13, "kinetic_energy_and_motion": "As 63%, S 24%"}, {"frequency_cm-1": 70, "symmetry": "Bg", "area_percent_of_strongest": "<1", "kinetic_energy_and_motion": "As 42%, S 41%, Se 18%"}, {"frequency_cm-1": 91, "symmetry": "Ag", "area_percent_of_strongest": 18, "kinetic_energy_and_motion": "Se 41%, As 35%, S 24%"}, {"frequency_cm-1": 98, "symmetry": "Bg", "area_percent_of_strongest": "<1", "kinetic_energy_and_motion": "Se 46%, As 41%"}, {"frequency_cm-1": 104, "symmetry": "Bg", "area_percent_of_strongest": 4, "kinetic_energy_and_motion": "As 65%, Se 20%"}, {"frequency_cm-1": 114, "symmetry": "Ag", "area_percent_of_strongest": 21, "kinetic_energy_and_motion": "Se 45%, As 37%, S 19%"}, {"frequency_cm-1": 115, "symmetry": "Bg", "area_percent_of_strongest": 2, "kinetic_energy_and_motion": "S 75%"}, {"frequency_cm-1": 127, "symmetry": "Bg", "area_percent_of_strongest": "<1", "kinetic_energy_and_motion": "S 59%, Se 23%, As 19%"}, {"frequency_cm-1": 130, "symmetry": "Ag", "area_percent_of_strongest": 35, "kinetic_energy_and_motion": "S 66%, As 18%, Se 16%"}, {"frequency_cm-1": 167, "symmetry": "Bg", "area_percent_of_strongest": 2, "kinetic_energy_and_motion": "As 77%, S 18%"}, {"frequency_cm-1": 174, "symmetry": "Ag", "area_percent_of_strongest": 52, "kinetic_energy_and_motion": "As 77%, S 19%"}, {"frequency_cm-1": 183, "symmetry": "Ag", "area_percent_of_strongest": 25, "kinetic_energy_and_motion": "As 80%, S 16%"}, {"frequency_cm-1": 214, "symmetry": "Bg", "area_percent_of_strongest": "<1", "kinetic_energy_and_motion": "As 72%, Se 25%; stretches As–Se"}, {"frequency_cm-1": 219, "symmetry": "Ag", "area_percent_of_strongest": 74, "kinetic_energy_and_motion": "As 71%, Se 27%; stretches As–Se"}, {"frequency_cm-1": 221, "symmetry": "Bg", "area_percent_of_strongest": "<1", "kinetic_energy_and_motion": "As 71%, Se 23%"}, {"frequency_cm-1": 227, "symmetry": "Ag", "area_percent_of_strongest": 100, "kinetic_energy_and_motion": "As 78%, Se 20%"}, {"frequency_cm-1": 262, "symmetry": "Ag", "area_percent_of_strongest": 39, "kinetic_energy_and_motion": "Se 35%, S 33%, As 32%; stretches As–Se"}, {"frequency_cm-1": 270, "symmetry": "Bg", "area_percent_of_strongest": "<1", "kinetic_energy_and_motion": "As 57%, Se 41%; stretches As–Se"}, {"frequency_cm-1": 291, "symmetry": "Ag", "area_percent_of_strongest": 6, "kinetic_energy_and_motion": "S 44%, As 43%"}, {"frequency_cm-1": 311, "symmetry": "Bg", "area_percent_of_strongest": 6, "kinetic_energy_and_motion": "S 71%, As 29%; stretches As–S"}, {"frequency_cm-1": 319, "symmetry": "Ag", "area_percent_of_strongest": 15, "kinetic_energy_and_motion": "S 71%, As 29%; stretches As–S"}, {"frequency_cm-1": 325, "symmetry": "Bg", "area_percent_of_strongest": 3, "kinetic_energy_and_motion": "S 76%, As 21%; stretches As–S"}, {"frequency_cm-1": 371, "symmetry": "Ag", "area_percent_of_strongest": 20, "kinetic_energy_and_motion": "S 80%, As 20%; stretches As–S"}, {"frequency_cm-1": 372, "symmetry": "Bg", "area_percent_of_strongest": "<1", "kinetic_energy_and_motion": "S 79%, As 20%; stretches As–S"}], "optical_modes_by_where_symmetry_allows_them": {"Raman": "13Ag + 14Bg", "infrared": "12Au + 12Bu"}, "mean_electronic_permittivity": 8.65}, "structure": {"cell": {"a": 9.996, "b": 11.161, "c": 8.758, "beta": 109.2}, "sites": [["As", "8f", 0.1029, 0.0693, 0.1504], ["As", "8f", 0.1064, 0.4435, 0.4834], ["Se", "8f", 0.1782, 0.3725, 0.9019], ["S", "4e", 0, 0.3389, 0.25], ["S", "8f", 0.0788, 0.1266, 0.5742]], "relaxed_in": "r²SCAN+rVV10", "starting_structure": "a calculated one from the Alexandria database"}, "ground_state": {"method": "r²SCAN+rVV10", "program": "dft", "energy_above_hull_meV_per_atom": 93, "magnetic_order": "none"}, "notes_on_the_results": {"notes": ["Its lines under 50 cm⁻¹ aren't counted among the strongest, in the shares or in the efficiencies. They lie close to the laser's own line, and their areas go nearly as the inverse square of an unsure frequency. As calculated, and in percent of the strongest line above 50 cm⁻¹, those areas are 19 at 37 and 1 at 48 cm⁻¹.", "The line at 219 cm⁻¹ is 74% as strong as the strongest, so the calculation's error could make them change places.", "In the vibration at 227 cm⁻¹, with the largest move of an atom taken as 0.1 Å, the first-order changes of length include −0.02 to +0.05 Å for As–S (2.28 to 2.29 Å long), −0.05 to +0.08 Å for As–Se (2.36 to 2.47 Å long, and changing most at 2.47) and +0.14 Å for As–As (2.57 Å long).", "For the three strongest lines above 50 cm⁻¹, the sites with at least 15% of the kinetic energy are: As2 (68%) and Se (20%) in the Ag line at 227 cm⁻¹; As1 (43%), As2 (28%) and Se (27%) in the Ag line at 219 cm⁻¹; Se (83%) in the Ag line at 54 cm⁻¹. An element's sites are numbered in the structure's order.", "With a least direct gap of only 1.03 eV in r²SCAN+rVV10, the Raman strengths are rough, and in our test a gap of 1.2 eV gave ZnO the wrong strongest line. They grow fast as a gap narrows, so any error in the gap shows in them, and a laser of 2.33 eV that is near the real gap, or above it, gives other strengths, by resonance.", "The lowest frequency is too near zero to tell whether the crystal would distort, since for such a vibration a real one under 20 cm⁻¹ can't be told from an imaginary one.", "An imaginary mode, Bu at 14i cm⁻¹, isn't Raman-active, and so isn't among the lines.", "Its harmonic spectrum, by frozen waves, has a mode of 14i cm⁻¹ at the zone-boundary point q = (1, 0, 0), so the crystal may distort at 0 K, and all of this is for the undistorted structure.", "The remaining notes are on the crystal's structure and ground state.", "At its size, the gap in r²SCAN+rVV10 is typically 20 to 40% too narrow, by our tests, and can be under half the real one."]}, "run_times": {"this_property": ["r²SCAN+rVV10 finite-difference Γ-point phonons with their ground state (18 atoms, 45 k-points): 13 s on one H100 GPU.", "r²SCAN+rVV10 finite-difference Γ-point phonons with their ground state (18 atoms, 200 k-points): 17 min on 16 vCPUs (AMD EPYC).", "r²SCAN DFPT permittivity and Born charges with their ground state (18 atoms, 45 k-points, further k-points of its own for the field's response): 8 s on one H100 GPU.", "r²SCAN DFPT Raman tensors and χ⁽²⁾ with their ground state (18 atoms, 3×3×3 k-mesh, 6×6×6 k-mesh for the density and further k-points of its own for the field's response): 9.8 min on 16 vCPUs (AMD EPYC).", "Together these used 7.1 vCPU-hours and 21 s of an H100."]}}